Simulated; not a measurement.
{"formula": "YRu2SiC", "space_group": "Cmcm", "property": "electric field gradients and quadrupole couplings", "method": {"name": "r²SCAN", "program": "dft", "known_error": "In our tests on 74 crystals, 83 quadrupole couplings of various elements lay typically 10% from the measured ones, and within 25% four times in five, though small ones can be far off."}, "notes": ["The gradients are for atoms at rest. Vzz is the tensor's principal value of largest size. A coupling is the size of eQVzz/h, for the isotope's tabulated quadrupole moment Q (Stone, IAEA, INDC(NDS)-0833, 2021)."], "caution": "Some of these results are doubtful; see the notes after them.", "structure": {"cell": {"a": 3.803, "b": 11.051, "c": 7.113}, "sites": [["Y", "4c", 0, 0.4522, 0.25], ["Ru", "8f", 0, 0.164, 0.0568], ["Si", "4c", 0, 0.7305, 0.25], ["C", "4a", 0, 0, 0]], "relaxed_in": "r²SCAN", "starting_structure": "a calculated one from the Materials Project"}, "values": {"sites": {"Y": {"Vzz_1e21_V_per_m2": -1.12, "asymmetry": 0.42}, "Ru": {"Vzz_1e21_V_per_m2": -8.42, "asymmetry": 0.52, "Vzz_axis": "at 78° to its shortest bond (to C)", "isotope": "101Ru", "quadrupole_coupling_size_MHz": 93.7, "highest_NQR_line_MHz": 26.8}, "Si": {"Vzz_1e21_V_per_m2": 1.84, "asymmetry": 0.32}, "C": {"Vzz_1e21_V_per_m2": -2.86, "asymmetry": 0.29}}}, "ground_state": {"method": "r²SCAN", "program": "dft", "energy_above_hull_meV_per_atom": 0, "magnetic_order": "none"}, "notes_on_the_results": {"notes": ["By Löwdin's projections, Ru's d orbitals hold 7.30 electrons, and dxy + dx²−y² − (dxz + dyz)/2 − dz² is −0.17, with z along the axis of Vzz. These counts move charge from anions to cations, so they compare only between sites with like neighbours, and to about 0.03 electron. A positive imbalance makes Vzz more positive, but uneven p orbitals, which aren't counted, often outweigh it.", "At Y, Si and C, a coarser mesh of k-points may change the gradient by up to a quarter, or by 0.04 × 10²¹ V/m² where it is small."]}, "run_times": {"this_property": ["r²SCAN single point with electric field gradients, 2 runs (10 atoms): 15 s (1,344 k-points) and 18 s (2,688 k-points) on 16 vCPUs (AMD EPYC).", "r²SCAN single point (10 atoms, 600 k-points): 31 s on 4 vCPUs (AMD EPYC).", "Together these used 11 vCPU-minutes."]}}